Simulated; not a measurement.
{"formula": "Ta2AuAl", "space_group": "Pmmm", "property": "relaxed structure and formation energy", "method": {"name": "r²SCAN", "program": "our DFT code", "known_error": "On alloys and other crystals with few anions or none in our tests, it missed measured formation enthalpies by 0.05 eV per atom and volumes by 1.5% on average. Its competing phases and elements may have used any of our builds. Put on one zero, their energies agreed within 0.13 meV per atom in nine of ten, but about one magnetic run in fifty ended in another state."}, "notes": ["A learned potential took the relaxation's first steps, and DFT finished it. No distortion of lower symmetry was looked for, except any that an order of spins or orbitals brings, so the crystal may be unstable against one.", "The values with spin–orbit coupling rest on a further run, with no atom moved. All the others leave it out. In our tests on six compounds, our DFT code and VASP differed by 0.01 eV per atom on average in the coupling's effect on the formation energy.", "The hull is built from a list of measured and predicted phases of these elements, in the same method. Most of those were relaxed by a learned potential and then loosely by DFT, which in a few left the potential's cell as it was.", "In our tests the cohesive energies of 22 transition metals missed by 0.4 eV per atom on average, and a compound carries its elements' errors in proportion.", "The states at the Fermi level are averaged over about 0.1 eV.", "The formation energy is relative to bcc Ta, fcc Au and fcc Al.", "Our list of phases has no other structure of this formula, so none was compared."], "values": {"formation_energy_eV_per_atom": -0.211, "energy_above_hull_meV_per_atom": 85, "cohesive_energy_eV_per_atom": 5.94, "band_gap_eV": 0.0, "states_at_fermi_level_per_eV_per_atom": 0.47, "unenhanced_sommerfeld_coefficient_mJ_per_K2_per_mol_of_atoms": 1.1, "density_g_per_cm3": 14.4, "volume_Å3_per_atom": 16.89, "magnetic_order": "none", "formation_energy_with_spin_orbit_eV_per_atom": -0.234, "band_gap_with_spin_orbit_eV": 0.0, "states_at_fermi_level_with_spin_orbit_per_eV_per_atom": 0.48, "dimensions_of_bonding": 3, "is_polar": false, "nearest_neighbours_Å": {"Ta–Ta": 2.7, "Au–Al": 2.78}, "neighbours": {"Ta": "4 Ta (1 at 2.70, 1 at 2.87 and 2 at 2.89 Å), 4 Al at 2.88 Å and 4 Au at 2.92 Å [cuboctahedron]", "Au": "2 Al at 2.78 Å, 2 Au at 2.89 Å and 8 Ta at 2.92 Å [cuboctahedron]", "Al": "2 Au at 2.78 Å, 8 Ta at 2.88 Å and 2 Al at 2.89 Å [cuboctahedron]"}, "lowest_mixture_of_other_formulas": [{"formula": "Ta3Au2", "space_group": "I4/mmm", "share_of_atoms": 0.455, "formation_energy_eV_per_atom": -0.172, "structure_is_by_analogy": true}, {"formula": "Ta2AuAl3", "space_group": "P6_3/mmc", "share_of_atoms": 0.409, "formation_energy_eV_per_atom": -0.431, "structure_is_from": "Alexandria"}, {"formula": "Ta2Al", "space_group": "P4_2/mnm", "share_of_atoms": 0.136, "formation_energy_eV_per_atom": -0.302, "structure_is_from": "the Materials Project"}], "energy_above_that_mixture_meV_per_atom": 85}, "structure": {"cell": {"a": 2.89, "b": 4.199, "c": 5.565}, "sites": [["Ta", "2q", 0, 0, 0.2575], ["Au", "1f", 0.5, 0.5, 0], ["Al", "1h", 0.5, 0.5, 0.5]], "relaxed_in": "r²SCAN", "before_relaxation": {"source": "a calculated one from the Alexandria database", "space_group": "Pmmm", "cell": {"a": 2.905, "b": 4.257, "c": 5.563}, "sites": [["Ta", "2q", 0, 0, 0.2578], ["Au", "1f", 0.5, 0.5, 0], ["Al", "1h", 0.5, 0.5, 0.5]]}}, "notes_on_the_results": {"notes": ["No lower state came from starting with parallel spins."]}, "run_times": {"relaxation_and_ground_state": ["The learned potential PET-MAD, first guess at the structure, which DFT may not use (4 atoms): 8 s on 4 vCPUs (AMD EPYC).", "Our DFT code, r²SCAN single point, 4 runs (4 atoms): from 4 s (480 k-points, light settings) to 16 s (480 k-points, spin-polarised, light settings) on 4 vCPUs (Intel Xeon), summing to 35 s.", "Our DFT code, r²SCAN relaxation (4 atoms, 540 k-points, 6 steps): 18 s on 4 vCPUs (Intel Xeon).", "Our DFT code, r²SCAN relaxation (4 atoms, 3,168 k-points, 5 steps): 12 s on 16 vCPUs (Intel Xeon).", "Our DFT code, r²SCAN single point with band energies (4 atoms, 630 k-points, bands at 482 k-points): 11 s on 4 vCPUs (Intel Xeon).", "Our DFT code, r²SCAN single point with density of states (4 atoms, 2,662 k-points): 16 s on 16 vCPUs (Intel Xeon).", "Our DFT code, r²SCAN+SOC single point with density of states (4 atoms, 2,662 k-points): 29 s on 16 vCPUs (Intel Xeon).", "Together these used 20 vCPU-minutes."]}}